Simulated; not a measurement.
{"formula": "Y8Mg", "space_group": "Fmmm", "property": "electric field gradients and quadrupole couplings", "method": {"name": "r²SCAN", "program": "dft", "known_error": "In our tests on 74 crystals, none a known magnet or with a U, 83 quadrupole couplings lay typically 10% from the measured ones, but small ones can be far off, and in four salts with nearly degenerate d orbitals Fe's Mössbauer splittings were mostly 1.6 to 3 times too large."}, "notes": ["The gradients are for atoms at rest. Vzz is the tensor's principal value of largest size. A coupling is the size of eQVzz/h, for the isotope's tabulated quadrupole moment Q (Stone, IAEA, INDC(NDS)-0833, 2021). A site's number counts its element's sites in the structure's order.", "The gradients are those of the magnetic state, whose order, uneven filling of the orbitals or slight distortion can give a site a gradient or an asymmetry that the structure's symmetry forbids. Where it makes a site's atoms differ, the largest is given. An NQR line leaves out the hyperfine field of that order, which would split it.", "The remaining notes are on the crystal's structure and ground state.", "r²SCAN can give a metal moments that are too large, or that the real one lacks, and can choose the wrong order."], "caution": "Some of these results are doubtful; see the notes after them.", "structure": {"cell": {"a": 5.146, "b": 14.624, "c": 15.595}, "sites": [["Y", "8h", 0, 0.3335, 0], ["Y", "8i", 0, 0, 0.3313], ["Y", "16m", 0, 0.1682, 0.165], ["Mg", "4a", 0, 0, 0]], "relaxed_in": "r²SCAN", "starting_structure": "a calculated one from the Alexandria database"}, "values": {"sites": {"Y1": {"Vzz_1e21_V_per_m2": 1.99, "asymmetry": 0.74}, "Y2": {"Vzz_1e21_V_per_m2": 0.76, "asymmetry": 0.3}, "Y3": {"Vzz_1e21_V_per_m2": 1.6, "asymmetry": 0.39}, "Mg": {"Vzz_1e21_V_per_m2": -0.08, "asymmetry": 0.51, "Vzz_axis": "along a", "isotope": "25Mg", "quadrupole_coupling_size_MHz": 0.395, "highest_NQR_line_MHz": 0.113}}}, "ground_state": {"method": "r²SCAN", "program": "dft", "energy_above_hull_meV_per_atom": 75, "magnetic_order": "ferrimagnetic"}, "notes_on_the_results": {"notes": ["At Y1, Y2 and Y3, a coarser mesh of k-points may change the gradient by up to a quarter, or by 0.04 × 10²¹ V/m² where it is small.", "The remaining notes are on the crystal's structure and ground state.", "The crystal's relaxation began in space group I4/mmm with 9 atoms in the primitive cell, and didn't keep that symmetry."]}, "run_times": {"this_property": ["r²SCAN single point with electric field gradients, 2 runs (9 atoms, spin-polarised): 69 s (648 k-points) and 2.1 min (1,536 k-points) on 16 vCPUs (AMD EPYC)."]}}